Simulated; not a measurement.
{"interface": "Ir(111) under a silica sheet that faces it with 4 methyl groups", "series": ["Ir(111) under sheets of methylated silica", "Metals under a silica sheet that faces them with 4 methyl groups"], "model": "One (111) layer of cristobalite, Si8O12 in a cell, with four methyl groups on its far side, stands for a low-k film. It takes the lattice of a slab of four metal layers, of which two are held. A real film is amorphous, porous and thicker, and a deposited metal can react with it.", "method": "Plane-wave PAW calculations in the DFT code, at 0 K and with no zero-point energy, in a cell 30 Å high with a dipole correction, and a smooth cutoff centred on 570 eV. The structures were relaxed in r²SCAN+rVV10, with 3×3 k-points and 0.25 eV of Gaussian smearing. The values are single points on those, at that lattice. The functionals have 4×4 or 5×5 k-points and 0.2 eV of Gaussian smearing, extrapolated to none, and a search for lower electronic states. The RPA is on PBEsol's orbitals, without spin, on 3×3 k-points with 0.1 eV of Fermi–Dirac smearing and a screening cutoff of 200 eV.", "search": "The learned potential PET-MAD and D3 relaxed 96 random starts of the sheet on the metal, and 48 of the free one. r²SCAN+rVV10 then relaxed 5 and 4 of the low forms in which the sheet stayed whole, and the lowest of each counts. No reaction of the groups was searched for.", "known_errors": "With 2×2 k-points, or a screening cutoff of 150 eV, the RPA's values moved by up to 0.014 J/m² (4%) in three cases on Ru, and by up to 0.026 (14%) in two on Cu. Finer runs than ours didn't finish. With a methylated sheet raised by 4.5 Å, on Ru and on Cu, it gave within 0.003 J/m² of zero. In five cases another random search moved r²SCAN+rVV10's value by under 1% in four, and by 0.04 J/m² (14%) in one. One sheet lacks the dispersion of a thicker film's deeper layers, so its works are probably low.", "lab_check": "This sort has had no lab check, as a brief search found no measured work of adhesion on a low-k film. The nearest value that we have, compared after ours were known, is 0.8 J/m² for solid Cu on SiO2 at 500 °C (Furuya 1995, doi:10.1063/1.360604, from its abstract). For Cu under the hydroxylated sheet the RPA is 82% below that, and r²SCAN+rVV10 63%, though that silica's surface groups are unknown to us.", "doubts": ["Some of these results are doubtful; see the notes after them."], "result": {"quantity": "the work of adhesion, in J/m²", "about": "It's against the bare metal and the free sheet, each relaxed on that lattice. In each method the sheet was also raised rigidly by 0.2 and 0.5 Å, and the work is the largest on a parabola through those three points, within that range, so a rise of 0 means there or closer.", "values": {"r²SCAN+rVV10": 0.228, "r²SCAN": 0.053, "rev-vdW-DF2": 0.161, "RPBE+D4": 0.251, "RPA": 0.137}, "rise_of_the_sheet_A": {"r²SCAN+rVV10": 0.0, "r²SCAN": 0.33, "rev-vdW-DF2": 0.17, "RPBE+D4": 0.0, "RPA": 0.25}}, "r²SCAN+rVV10": {"area_A2": 82.7, "shortest_distance_to_the_metal_A": {"C": 3.42, "H": 2.69, "O": 5.14, "Si": 5.1}, "work_function_eV": {"bare": 5.62, "covered, which includes the sheet's own dipole": 4.98}, "free_sheets_vacuum_level_on_its_far_side_less_its_near_sides_eV": 0.0, "bader_charge_of_the_sheet_e": -0.02}, "structure": {"about": "Relaxed in r²SCAN+rVV10, in Å.", "cell": [[9.488, 2.348, 0.0], [-6.777, 7.043, 0.0], [0.0, 0.0, 30.0]], "atoms": ["Ir -0.000 0.000 7.500", "Ir 1.355 -0.783 9.713", "Ir 2.711 -1.565 11.890", "Ir 4.064 -2.345 14.065", "Ir -1.355 2.348 7.500", "Ir -0.000 1.565 9.713", "Ir 1.355 0.782 11.889", "Ir 2.709 -0.001 14.064", "Ir -2.711 4.695 7.500", "Ir -1.355 3.913 9.713", "Ir -0.001 3.130 11.891", "Ir 1.356 2.347 14.066", "Ir -4.066 7.043 7.500", "Ir -2.711 6.261 9.713", "Ir -1.356 5.479 11.891", "Ir -0.002 4.693 14.065", "Ir 1.355 2.348 7.500", "Ir 2.711 1.565 9.713", "Ir 4.067 0.783 11.889", "Ir 5.422 -0.000 14.072", "Ir -0.000 4.695 7.500", "Ir 1.355 3.913 9.713", "Ir 2.711 3.130 11.889", "Ir 4.066 2.349 14.065", "Ir -1.355 7.043 7.500", "Ir -0.000 6.261 9.713", "Ir 1.355 5.478 11.890", "Ir 2.711 4.697 14.069", "Ir 4.066 2.348 7.500", "Ir 5.422 1.565 9.713", "Ir 6.776 0.782 11.891", "Ir 8.132 -0.000 14.064", "Ir 2.711 4.695 7.500", "Ir 4.066 3.913 9.713", "Ir 5.421 3.130 11.890", "Ir 6.776 2.349 14.067", "Ir 1.355 7.043 7.500", "Ir 2.711 6.261 9.713", "Ir 4.065 5.477 11.891", "Ir 5.420 4.693 14.066", "Ir 6.777 2.348 7.500", "Ir 8.133 1.565 9.713", "Ir 9.488 0.782 11.889", "Ir 10.846 -0.001 14.066", "Ir 5.422 4.695 7.500", "Ir 6.777 3.913 9.713", "Ir 8.133 3.130 11.891", "Ir 9.487 2.349 14.067", "Ir 4.066 7.043 7.500", "Ir 5.422 6.261 9.713", "Ir 6.777 5.478 11.888", "Ir 8.134 4.695 14.067", "Si 1.881 3.752 19.169", "Si 2.744 1.044 20.221", "O 2.429 2.223 19.137", "O 0.330 3.702 19.662", "O 2.729 4.589 20.285", "C 2.021 4.503 17.494", "H 1.408 3.942 16.781", "H 3.056 4.494 17.135", "H 1.668 5.538 17.501", "C 2.196 1.516 21.915", "H 2.402 0.718 22.632", "H 2.703 2.422 22.254", "H 1.121 1.708 21.917", "Si 5.539 0.487 19.146", "Si 6.024 -2.285 20.259", "O 6.371 -0.818 19.645", "O 4.342 0.753 20.222", "O 6.556 1.754 19.171", "C 4.881 0.253 17.440", "H 5.707 0.061 16.742", "H 4.342 1.140 17.096", "H 4.197 -0.600 17.399", "C 6.074 -2.256 22.099", "H 7.080 -2.023 22.454", "H 5.389 -1.502 22.493", "H 5.785 -3.227 22.508", "Si -2.970 2.972 19.211", "Si -2.115 0.263 20.297", "O -2.664 1.791 20.295", "O -4.568 3.267 19.207", "O -2.227 4.324 19.726", "C -2.419 2.506 17.517", "H -2.946 1.619 17.156", "H -1.345 2.298 17.500", "H -2.616 3.325 16.817", "C -2.308 -0.467 21.977", "H -1.750 0.105 22.721", "H -3.358 -0.492 22.276", "H -1.930 -1.492 21.981", "Si 0.517 -0.757 19.231", "Si 1.036 -3.535 20.316", "O 0.192 -2.219 19.866", "O -0.552 0.305 19.846", "O 2.003 -0.311 19.713", "C 0.411 -0.810 17.393", "H -0.605 -1.056 17.069", "H 1.091 -1.567 16.988", "H 0.685 0.158 16.960", "C 1.731 -3.336 22.009", "H 0.942 -3.147 22.740", "H 2.279 -4.229 22.316", "H 2.424 -2.491 22.029"]}, "notes_on_the_results": {"doubts": ["In RPA the DFT code warned of large_rpa_mesh_correction."]}, "run_times": ["r²SCAN+rVV10 relaxation of a bulk crystal, in the DFT code (4 atoms): 14 s on 8 vCPUs (AMD EPYC).", "r²SCAN+rVV10 relaxation, in the DFT code, 10 runs (52 to 104 atoms): 26 to 272 s each on 16 vCPUs (AMD EPYC).", "relaxations with the learned potential PET-MAD and D3, and not DFT, 2 runs (52 to 104 atoms): 556 to 644 s each on 16 vCPUs (AMD EPYC).", "r²SCAN+rVV10 single point, in the DFT code, 6 runs (52 to 104 atoms): 11 to 41 s each on one H200.", "r²SCAN single point, in the DFT code, 5 runs (52 to 104 atoms): 10 to 40 s each on one H200.", "rev-vdW-DF2 single point, in the DFT code, 5 runs (52 to 104 atoms): 9 to 28 s each on one H200.", "RPBE+D4 single point, in the DFT code, 5 runs (52 to 104 atoms): 13 to 27 s each on one H200.", "RPA@PBEsol single point, in the DFT code, 5 runs (52 to 104 atoms): 84 to 471 s each on one H200."]}